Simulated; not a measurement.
{"formula": "Nb2Ru5CuB2", "space_group": "P4/mbm", "property": "relaxed structure and formation energy", "method": {"name": "r²SCAN", "program": "dft", "known_error": "On alloys and other crystals with few anions or none in our tests, it missed measured formation enthalpies by 0.05 eV per atom and volumes by 1.5% on average. Its competing phases and elements may have used any of our builds. Put on one zero, their energies agreed within 0.13 meV per atom in nine of ten, but about one magnetic run in fifty ended in another state."}, "notes": ["A learned potential took the relaxation's first steps, and DFT finished it. No distortion of lower symmetry was looked for, except any that an order of spins or orbitals brings, so the crystal may be unstable against one.", "The hull is built from a list of measured and predicted phases of these elements, in the same method. Most of those were relaxed by a learned potential and then loosely by DFT, which in a few left the potential's cell as it was.", "In our tests the cohesive energies of 22 transition metals missed by 0.4 eV per atom on average, and a compound carries its elements' errors in proportion.", "The states at the Fermi level are averaged over about 0.1 eV.", "A label such as Ru1 counts that element's sites, in the structure's order.", "Our list of phases has no other structure of this formula, so none was compared."], "structure": {"cell": {"a": 9.176, "c": 2.999}, "sites": [["Nb", "4g", 0.1765, 0.6765, 0], ["Ru", "2c", 0, 0.5, 0.5], ["Ru", "8j", 0.0736, 0.2134, 0.5], ["Cu", "2a", 0, 0, 0], ["B", "4g", 0.3742, 0.8742, 0]], "relaxed_in": "r²SCAN", "before_relaxation": {"source": "a calculated one from the Alexandria database", "space_group": "P4/mbm", "cell": {"a": 9.277, "c": 3.01}, "sites": [["Nb", "4g", 0.177, 0.677, 0], ["Ru", "2c", 0, 0.5, 0.5], ["Ru", "8j", 0.0718, 0.2144, 0.5], ["Cu", "2a", 0, 0, 0], ["B", "4g", 0.3744, 0.8744, 0]]}}, "values": {"formation_energy_eV_per_atom": -0.365, "energy_above_hull_meV_per_atom": 26, "cohesive_energy_eV_per_atom": 6.43, "band_gap_eV": 0.0, "states_at_fermi_level_per_eV_per_atom": 0.66, "unenhanced_sommerfeld_coefficient_mJ_per_K2_per_mol_of_atoms": 1.55, "density_g_per_cm3": 10.21, "volume_Å3_per_atom": 12.63, "magnetic_order": "none", "dimensions_of_bonding": 3, "is_polar": false, "nearest_neighbours_Å": {"Ru–B": 2.16, "Nb–B": 2.56, "Ru–Cu": 2.56}, "neighbours": {"Nb": "3 B (1 at 2.56 and 2 at 2.81 Å), 10 Ru (2 at 2.74, 4 at 2.76 and 4 at 2.92 Å) and 2 Nb at 3.00 Å", "Ru1": "4 B at 2.22 Å, 6 Ru (4 at 2.72 and 2 at 3.00 Å) and 4 Nb at 2.74 Å", "Ru2": "2 B at 2.16 Å (88° apart), 2 Cu at 2.56 Å, 6 Ru at 2.72 to 3.00 Å and 4 Nb (2 at 2.76 and 2 at 2.92 Å)", "Cu": "8 Ru at 2.56 Å [cube]", "B": "6 Ru (4 at 2.16 and 2 at 2.22 Å) and 3 Nb (1 at 2.56 and 2 at 2.81 Å)"}, "shortest_distances_of_other_pairs_Å": {"Cu–Cu": 3.0, "Nb–Cu": 3.38}, "lowest_mixture_of_other_formulas": [{"formula": "Nb3Ru5B2", "space_group": "P4/mbm", "share_of_atoms": 0.667, "formation_energy_eV_per_atom": -0.517, "structure_is_from": "the Materials Project"}, {"formula": "RuB", "space_group": "P-6m2", "share_of_atoms": 0.133, "formation_energy_eV_per_atom": -0.356, "structure_is_by_analogy": true}, {"formula": "Cu", "share_of_atoms": 0.1}, {"formula": "Ru", "share_of_atoms": 0.1}], "energy_above_that_mixture_meV_per_atom": 26}, "notes_on_the_results": {"notes": ["The formation energy is relative to bcc Nb, hcp Ru, fcc Cu and α-rhombohedral B.", "No lower state came from starting with parallel or opposed spins."]}, "run_times": {"relaxation_and_ground_state": ["The learned potential PET-MAD, first guess at the structure, which DFT may not use (20 atoms): 15 s on 4 vCPUs (AMD EPYC).", "r²SCAN single point, 6 runs (20 atoms): from 21 s (126 k-points, light settings) to 44 s (126 k-points, spin-polarised, light settings) on 4 vCPUs (Intel Xeon), summing to 2.9 min.", "r²SCAN single point, 6 runs: from 11 s (20 atoms, 352 k-points) to 58 s (20 atoms, 126 k-points, spin-polarised, light settings) on 16 vCPUs (Intel Xeon), summing to 2.4 min.", "r²SCAN relaxation, 2 runs (20 atoms): 13 s (144 k-points, 5 steps) and 16 s (352 k-points, 4 steps) on 16 vCPUs (Intel Xeon).", "r²SCAN single point with band energies (20 atoms, 162 k-points, bands at 114 k-points): 13 s on 16 vCPUs (AMD EPYC).", "Together these used 63 vCPU-minutes."]}}